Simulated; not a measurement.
{"formula": "MnCo3P4", "space_group": "Pm", "property": "band gap", "method": {"name": "HSE06, without phonons or spin–orbit coupling", "program": "dft", "known_error": "In our tests HSE06 closed several narrow gaps, of up to 0.3 eV, and an optical one of 0.75 eV. A zero can also be false where the real crystal has a lower symmetry."}, "notes": ["The run keeps the crystal's symmetry, so it could miss a gap that needs orbitals or charges to order.", "The remaining notes are on the crystal's structure and ground state.", "r²SCAN puts the magnetic metals Cr, Fe and Co too low in energy beside many of their compounds, so one that has been made can seem unstable, most of all where that element is among its competing phases.", "r²SCAN can give a metal moments that are too large, or that the real one lacks, and can choose the wrong order."], "caution": "Some of these results are doubtful; see the notes after them.", "values": {"band_gap_eV": 0.0}, "structure": {"cell": {"a": 5.026, "b": 3.226, "c": 5.595, "beta": 90.16}, "sites": [["Mn", "1a", 0, 0, 0], ["Co", "1a", 0.4985, 0, 0.1057], ["Co", "1b", 0.5009, 0.5, 0.5093], ["Co", "1b", 1.0017, 0.5, 0.6008], ["P", "1a", 0.1853, 0, 0.3807], ["P", "1a", 0.6929, 0, 0.725], ["P", "1b", 0.3055, 0.5, 0.8849], ["P", "1b", 0.8064, 0.5, 0.2275]], "relaxed_in": "r²SCAN", "starting_structure": "a calculated one from the Open Quantum Materials Database"}, "ground_state": {"method": "r²SCAN", "program": "dft", "energy_above_hull_meV_per_atom": 32, "band_gap_eV": 0.0, "magnetic_order": "ferromagnetic", "kind_of_order_is_decided_in_this_method": false}, "notes_on_the_results": {"notes": ["Neither spin has a gap at the Fermi level in HSE06.", "The moments change markedly in HSE06: one on Mn is 2.24 μB, against 1.04 μB in r²SCAN.", "In a metal a hybrid usually overstates the moments of d electrons, so the larger moment needn't be the right one.", "The remaining notes are on the crystal's structure and ground state.", "The magnetic order is undecided, since the lowest states are too close to rank with confidence."]}, "run_times": {"this_property": ["HSE06 single point with band energies (8 atoms, 180 k-points, bands at 14 k-points, spin-polarised): 21 min on 16 vCPUs (AMD EPYC).", "HSE06 single point (8 atoms, 180 k-points, spin-polarised): 5.0 min on 16 vCPUs (AMD EPYC).", "Together these used 6.9 vCPU-hours."]}}